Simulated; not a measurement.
{"material": "amorphous Nb₀.₆La₀.₄O₂.₁ on GaN", "family": "amorphous insulators on GaN and silicon carbide", "design": {"channel": "GaN", "host": "Nb", "guest": "La", "share": 0.4, "nitrogen": 0}, "what": "one periodic stack of amorphous Nb₀.₆La₀.₄O₂.₁ and GaN(0001), with two interfaces", "formula": "Ga120La13Nb19H18N120O76", "method": "Quenched from the melt with the learned potential PET-MAD, and partly relaxed in r²SCAN with the channel's inner planes held. The barriers use this stack's line-up, HSE06 edges for the channel, and dielectric-dependent PBE0 edges for the vibrating glass. The channel is two mirrored halves, whose backs are capped with hydrogen and face each other across a gap.", "check_against_measurements": {"summary": "Barriers for holes were compared with 18 photoemission values from three groups, mostly of simple oxides on GaN. A change of insulator within one group's values was 0.63 eV off, against 1.03 eV for predicting no change, but among the metal oxides alone it was hardly better than predicting no change. Barriers for electrons failed the same check (1.6 eV off, no better than no change), and oxynitrides, the interface's own dipole and the other properties are unchecked.", "properties": {"barrier for holes": {"bar": "missed, with an error in a change of 0.63 eV, where 0.5 was allowed and predicting no change gives 1.03", "least_change_taken_as_resolved": "0.65 eV"}}, "failed": {"barrier for electrons": "an error in a change of 1.63 eV, against a bar of 0.50 and 1.60 for predicting no change"}}, "known_limit": "Against 12 measured cases on GaN and SiC, ten of this method's conduction edges were within about 0.8 eV, as often high as low. MgO's was about 3 eV too low, and that of an oxide of Al and Ti 1.5 eV too high. So a change in the barrier for electrons between insulators was no better than predicting none.", "caveats": ["By our own rule, a cell is partly crystallised if its cations' strongest Bragg peak is over half a perfect crystal's. Glassy ones have 0.15 to 0.4 of it, and some lie between.", "The hybrid's gaps of these glasses can miss those of real films by about 2 eV either way. Silica's is 9.9 eV against a measured 8.9 (Afanas'ev and Stesmans, 2000), and MgO's barriers on GaN are 2.3 eV for holes and 0.1 for electrons, against a measured 1.2 and 2.8 (Supardan and colleagues, 2019)."], "quench_ps": 13.8, "partly_crystallised": false, "strongest_bragg_peak_of_the_cations": 0.297, "barriers_ev": {"electrons": 1.264, "holes": 0.768}, "r2scan_gap_at_one_k_point_ev": 2.372, "largest_force_left_ev_angstrom": 0.083, "structure_from_learned_potential": {"lattice_angstrom": [[9.567, 5.524, 0.0], [-9.567, 5.524, 0.0], [0.0, 0.0, 45.89]], "sites_fractional": [["Ga", 0.9973, 0.4978, 0.6109], ["Ga", 0.166, 0.8336, 0.6127], ["Ga", 0.9968, 0.9937, 0.6133], ["Ga", 0.1642, 0.3328, 0.6087], ["Ga", 0.3319, 0.667, 0.6118], ["Ga", 0.3343, 0.1726, 0.6147], ["Ga", 0.5003, 0.499, 0.6034], ["Ga", 0.6626, 0.8314, 0.6127], ["Ga", 0.5, 0.0023, 0.6094], ["Ga", 0.6707, 0.3273, 0.6123], ["Ga", 0.8235, 0.6554, 0.6139], ["Ga", 0.8349, 0.1635, 0.6091], ["N", 0.1658, 0.6658, 0.5978], ["N", 0.3318, 0.0049, 0.5986], ["N", 0.1645, 0.1641, 0.5983], ["N", 0.334, 0.5015, 0.5969], ["N", 0.4971, 0.8315, 0.5977], ["N", 0.5044, 0.3328, 0.598], ["N", 0.6659, 0.6678, 0.5973], ["N", 0.8312, 0.9936, 0.5979], ["N", 0.6686, 0.1648, 0.596], ["N", 0.8308, 0.4957, 0.5978], ["N", 0.9937, 0.8249, 0.599], ["N", 0.9979, 0.3324, 0.5962], ["Ga", 0.1663, 0.667, 0.5551], ["Ga", 0.3324, 0.0006, 0.5554], ["Ga", 0.1663, 0.1651, 0.5554], ["Ga", 0.3321, 0.5007, 0.5535], ["Ga", 0.4999, 0.8329, 0.5549], ["Ga", 0.5005, 0.3306, 0.5544], ["Ga", 0.6693, 0.6692, 0.5541], ["Ga", 0.8335, 0.9987, 0.555], ["Ga", 0.6671, 0.1668, 0.5541], ["Ga", 0.8329, 0.4997, 0.5551], ["Ga", 0.9992, 0.832, 0.5559], ["Ga", 0.9993, 0.3336, 0.554], ["N", 0.0, 0.5, 0.5409], ["N", 0.1667, 0.8333, 0.5409], ["N", 0.0, 0.0, 0.5409], ["N", 0.1667, 0.3333, 0.5409], ["N", 0.3333, 0.6667, 0.5409], ["N", 0.3333, 0.1667, 0.5409], ["N", 0.5, 0.5, 0.5409], ["N", 0.6667, 0.8333, 0.5409], ["N", 0.5, 0.0, 0.5409], ["N", 0.6667, 0.3333, 0.5409], ["N", 0.8333, 0.6667, 0.5409], ["N", 0.8333, 0.1667, 0.5409], ["Ga", 0.0, 0.5, 0.4982], ["Ga", 0.1667, 0.8333, 0.4982], ["Ga", 0.0, 0.0, 0.4982], ["Ga", 0.1667, 0.3333, 0.4982], ["Ga", 0.3333, 0.6667, 0.4982], ["Ga", 0.3333, 0.1667, 0.4982], ["Ga", 0.5, 0.5, 0.4982], ["Ga", 0.6667, 0.8333, 0.4982], ["Ga", 0.5, 0.0, 0.4982], ["Ga", 0.6667, 0.3333, 0.4982], ["Ga", 0.8333, 0.6667, 0.4982], ["Ga", 0.8333, 0.1667, 0.4982], ["N", 0.1667, 0.6667, 0.4843], ["N", 0.3333, 1.0, 0.4843], ["N", 0.1667, 0.1667, 0.4843], ["N", 0.3333, 0.5, 0.4843], ["N", 0.5, 0.8333, 0.4843], ["N", 0.5, 0.3333, 0.4843], ["N", 0.6667, 0.6667, 0.4843], ["N", 0.8333, 1.0, 0.4843], ["N", 0.6667, 0.1667, 0.4843], ["N", 0.8333, 0.5, 0.4843], ["N", 0.0, 0.8333, 0.4843], ["N", 1.0, 0.3333, 0.4843], ["Ga", 0.1667, 0.6667, 0.4416], ["Ga", 0.3333, 1.0, 0.4416], ["Ga", 0.1667, 0.1667, 0.4416], ["Ga", 0.3333, 0.5, 0.4416], ["Ga", 0.5, 0.8333, 0.4416], ["Ga", 0.5, 0.3333, 0.4416], ["Ga", 0.6667, 0.6667, 0.4416], ["Ga", 0.8333, 1.0, 0.4416], ["Ga", 0.6667, 0.1667, 0.4416], ["Ga", 0.8333, 0.5, 0.4416], ["Ga", 0.0, 0.8333, 0.4416], ["Ga", 1.0, 0.3333, 0.4416], ["N", 0.0, 0.5, 0.4277], ["N", 0.1667, 0.8333, 0.4277], ["N", 0.0, 0.0, 0.4277], ["N", 0.1667, 0.3333, 0.4277], ["N", 0.3333, 0.6667, 0.4277], ["N", 0.3333, 0.1667, 0.4277], ["N", 0.5, 0.5, 0.4277], ["N", 0.6667, 0.8333, 0.4277], ["N", 0.5, 0.0, 0.4277], ["N", 0.6667, 0.3333, 0.4277], ["N", 0.8333, 0.6667, 0.4277], ["N", 0.8333, 0.1667, 0.4277], ["Ga", 0.0, 0.5, 0.385], ["Ga", 0.1667, 0.8333, 0.385], ["Ga", 0.0, 0.0, 0.385], ["Ga", 0.1667, 0.3333, 0.385], ["Ga", 0.3333, 0.6667, 0.385], ["Ga", 0.3333, 0.1667, 0.385], ["Ga", 0.5, 0.5, 0.385], ["Ga", 0.6667, 0.8333, 0.385], ["Ga", 0.5, 0.0, 0.385], ["Ga", 0.6667, 0.3333, 0.385], ["Ga", 0.8333, 0.6667, 0.385], ["Ga", 0.8333, 0.1667, 0.385], ["N", 0.1667, 0.6667, 0.3711], ["N", 0.3333, 1.0, 0.3711], ["N", 0.1667, 0.1667, 0.3711], ["N", 0.3333, 0.5, 0.3711], ["N", 0.5, 0.8333, 0.3711], ["N", 0.5, 0.3333, 0.3711], ["N", 0.6667, 0.6667, 0.3711], ["N", 0.8333, 1.0, 0.3711], ["N", 0.6667, 0.1667, 0.3711], ["N", 0.8333, 0.5, 0.3711], ["N", 0.0, 0.8333, 0.3711], ["N", 1.0, 0.3333, 0.3711], ["H", 0.3333, 1.0, 0.3489], ["H", 0.1667, 0.1667, 0.3489], ["H", 0.3333, 0.5, 0.3489], ["H", 0.5, 0.8333, 0.3489], ["H", 0.6667, 0.6667, 0.3489], ["H", 0.6667, 0.1667, 0.3489], ["H", 0.8333, 0.5, 0.3489], ["H", 0.0, 0.8333, 0.3489], ["H", 1.0, 0.3333, 0.3489], ["Ga", 0.0054, 0.5056, 0.0016], ["Ga", 0.1702, 0.836, 1.0], ["Ga", 0.0004, 0.9997, 0.9989], ["Ga", 0.1718, 0.3379, 0.0003], ["Ga", 0.3356, 0.6676, 0.0024], ["Ga", 0.3389, 0.1696, 0.0], ["Ga", 0.5023, 0.5044, 0.0004], ["Ga", 0.6705, 0.8339, 0.9995], ["Ga", 0.5015, 0.0009, 0.0004], ["Ga", 0.6724, 0.3369, 0.0007], ["Ga", 0.834, 0.6675, 0.0002], ["Ga", 0.8355, 0.1674, 0.0004], ["N", 0.1704, 0.6713, 0.0152], ["N", 0.3345, 0.0016, 0.0144], ["N", 0.1688, 0.1673, 0.0126], ["N", 0.337, 0.502, 0.0153], ["N", 0.5047, 0.8352, 0.0137], ["N", 0.505, 0.3383, 0.0134], ["N", 0.669, 0.6682, 0.0144], ["N", 0.8356, 0.0007, 0.0143], ["N", 0.6694, 0.1685, 0.0138], ["N", 0.8376, 0.5039, 0.0148], ["N", 0.0021, 0.8342, 0.0131], ["N", 0.0028, 0.3357, 0.0134], ["Ga", 0.167, 0.6676, 0.0572], ["Ga", 0.3333, 1.0, 0.0566], ["Ga", 0.1668, 0.1663, 0.0559], ["Ga", 0.3342, 0.5002, 0.0572], ["Ga", 0.5014, 0.8339, 0.0565], ["Ga", 0.5008, 0.3343, 0.0564], ["Ga", 0.667, 0.667, 0.0566], ["Ga", 0.8336, 0.9996, 0.0565], ["Ga", 0.6671, 0.1668, 0.0565], ["Ga", 0.8339, 0.5008, 0.0569], ["Ga", 0.0003, 0.8335, 0.0561], ["Ga", 0.0004, 0.3336, 0.0564], ["N", 0.0, 0.5, 0.0705], ["N", 0.1667, 0.8333, 0.0705], ["N", 0.0, 0.0, 0.0705], ["N", 0.1667, 0.3333, 0.0705], ["N", 0.3333, 0.6667, 0.0705], ["N", 0.3333, 0.1667, 0.0705], ["N", 0.5, 0.5, 0.0705], ["N", 0.6667, 0.8333, 0.0705], ["N", 0.5, 0.0, 0.0705], ["N", 0.6667, 0.3333, 0.0705], ["N", 0.8333, 0.6667, 0.0705], ["N", 0.8333, 0.1667, 0.0705], ["Ga", 0.0, 0.5, 0.1132], ["Ga", 0.1667, 0.8333, 0.1132], ["Ga", 0.0, 0.0, 0.1132], ["Ga", 0.1667, 0.3333, 0.1132], ["Ga", 0.3333, 0.6667, 0.1132], ["Ga", 0.3333, 0.1667, 0.1132], ["Ga", 0.5, 0.5, 0.1132], ["Ga", 0.6667, 0.8333, 0.1132], ["Ga", 0.5, 0.0, 0.1132], ["Ga", 0.6667, 0.3333, 0.1132], ["Ga", 0.8333, 0.6667, 0.1132], ["Ga", 0.8333, 0.1667, 0.1132], ["N", 0.1667, 0.6667, 0.1271], ["N", 0.3333, 1.0, 0.1271], ["N", 0.1667, 0.1667, 0.1271], ["N", 0.3333, 0.5, 0.1271], ["N", 0.5, 0.8333, 0.1271], ["N", 0.5, 0.3333, 0.1271], ["N", 0.6667, 0.6667, 0.1271], ["N", 0.8333, 1.0, 0.1271], ["N", 0.6667, 0.1667, 0.1271], ["N", 0.8333, 0.5, 0.1271], ["N", 0.0, 0.8333, 0.1271], ["N", 1.0, 0.3333, 0.1271], ["Ga", 0.1667, 0.6667, 0.1698], ["Ga", 0.3333, 1.0, 0.1698], ["Ga", 0.1667, 0.1667, 0.1698], ["Ga", 0.3333, 0.5, 0.1698], ["Ga", 0.5, 0.8333, 0.1698], ["Ga", 0.5, 0.3333, 0.1698], ["Ga", 0.6667, 0.6667, 0.1698], ["Ga", 0.8333, 1.0, 0.1698], ["Ga", 0.6667, 0.1667, 0.1698], ["Ga", 0.8333, 0.5, 0.1698], ["Ga", 0.0, 0.8333, 0.1698], ["Ga", 1.0, 0.3333, 0.1698], ["N", 0.0, 0.5, 0.1837], ["N", 0.1667, 0.8333, 0.1837], ["N", 0.0, 0.0, 0.1837], ["N", 0.1667, 0.3333, 0.1837], ["N", 0.3333, 0.6667, 0.1837], ["N", 0.3333, 0.1667, 0.1837], ["N", 0.5, 0.5, 0.1837], ["N", 0.6667, 0.8333, 0.1837], ["N", 0.5, 0.0, 0.1837], ["N", 0.6667, 0.3333, 0.1837], ["N", 0.8333, 0.6667, 0.1837], ["N", 0.8333, 0.1667, 0.1837], ["Ga", 0.0, 0.5, 0.2264], ["Ga", 0.1667, 0.8333, 0.2264], ["Ga", 0.0, 0.0, 0.2264], ["Ga", 0.1667, 0.3333, 0.2264], ["Ga", 0.3333, 0.6667, 0.2264], ["Ga", 0.3333, 0.1667, 0.2264], ["Ga", 0.5, 0.5, 0.2264], ["Ga", 0.6667, 0.8333, 0.2264], ["Ga", 0.5, 0.0, 0.2264], ["Ga", 0.6667, 0.3333, 0.2264], ["Ga", 0.8333, 0.6667, 0.2264], ["Ga", 0.8333, 0.1667, 0.2264], ["N", 0.1667, 0.6667, 0.2403], ["N", 0.3333, 1.0, 0.2403], ["N", 0.1667, 0.1667, 0.2403], ["N", 0.3333, 0.5, 0.2403], ["N", 0.5, 0.8333, 0.2403], ["N", 0.5, 0.3333, 0.2403], ["N", 0.6667, 0.6667, 0.2403], ["N", 0.8333, 1.0, 0.2403], ["N", 0.6667, 0.1667, 0.2403], ["N", 0.8333, 0.5, 0.2403], ["N", 0.0, 0.8333, 0.2403], ["N", 1.0, 0.3333, 0.2403], ["H", 0.3333, 1.0, 0.2626], ["H", 0.1667, 0.1667, 0.2626], ["H", 0.3333, 0.5, 0.2626], ["H", 0.5, 0.8333, 0.2626], ["H", 0.6667, 0.6667, 0.2626], ["H", 0.6667, 0.1667, 0.2626], ["H", 0.8333, 0.5, 0.2626], ["H", 0.0, 0.8333, 0.2626], ["H", 1.0, 0.3333, 0.2626], ["O", 0.5153, 0.571, 0.6942], ["O", 0.6822, 0.998, 0.9081], ["La", 0.3545, 0.5071, 0.7415], ["Nb", 0.4938, 0.8597, 0.8282], ["O", 0.8054, 0.2705, 0.7035], ["La", 0.0496, 0.4656, 0.8697], ["O", 0.2567, 0.3525, 0.788], ["O", 0.9486, 0.4654, 0.7567], ["O", 0.3529, 0.2849, 0.7155], ["O", 0.2139, 0.5462, 0.9122], ["O", 0.4149, 0.9444, 0.807], ["Nb", 0.6139, 0.7687, 0.6925], ["O", 0.8668, 0.357, 0.91], ["O", 0.6662, 0.1764, 0.7614], ["O", 0.495, 0.7021, 0.9186], ["O", 0.8138, 0.6501, 0.9594], ["O", 0.3149, 0.6554, 0.6533], ["O", 0.9622, 0.6971, 0.7279], ["O", 0.4914, 0.0026, 0.961], ["Nb", 0.6475, 0.4932, 0.8713], ["O", 0.9954, 0.3954, 0.8137], ["O", 0.7941, 0.8171, 0.911], ["O", 0.1804, 0.834, 0.9588], ["O", 0.4833, 0.3823, 0.8504], ["O", 0.1598, 0.0077, 0.7079], ["La", 0.5675, 0.3959, 0.6815], ["O", 0.7188, 0.8966, 0.7589], ["La", 0.2378, 0.1937, 0.8694], ["Nb", 0.5092, 0.8372, 0.8933], ["Nb", 0.6736, 0.656, 0.933], ["O", 0.1672, 0.3577, 0.8474], ["O", 0.5681, 0.1916, 0.9113], ["O", 0.2913, 0.1326, 0.8262], ["La", 0.1396, 0.9107, 0.8187], ["O", 0.9967, 0.4853, 0.6517], ["O", 0.0519, 0.9335, 0.8644], ["O", 0.7211, 0.3603, 0.863], ["Nb", 0.3317, 0.4838, 0.9325], ["Nb", 0.1291, 0.6918, 0.7414], ["O", 0.0148, 0.1041, 0.8238], ["O", 0.4804, 0.7496, 0.7978], ["O", 0.5495, 0.5276, 0.9037], ["Nb", 0.846, 0.9967, 0.7875], ["O", 0.016, 0.625, 0.8372], ["La", 0.1492, 0.1897, 0.6794], ["La", 0.9688, 0.7837, 0.6802], ["O", 0.5222, 0.0127, 0.6492], ["O", 0.7698, 0.4906, 0.796], ["Nb", 0.8581, 0.4795, 0.9356], ["O", 0.3642, 0.7677, 0.8598], ["La", 0.5067, 0.9157, 0.7589], ["O", 0.212, 0.3713, 0.9614], ["O", 0.3522, 0.2341, 0.6528], ["O", 0.002, 0.9884, 0.6531], ["Nb", 0.095, 0.2898, 0.8093], ["Nb", 0.1509, 0.5058, 0.6722], ["La", 0.3558, 0.866, 0.683], ["O", 0.7794, 0.6141, 0.6527], ["Nb", 0.3331, 0.1115, 0.7264], ["O", 0.7766, 0.7932, 0.7087], ["La", 0.7679, 0.6723, 0.7573], ["O", 0.5063, 0.5352, 0.9597], ["O", 0.0465, 0.6498, 0.9117], ["O", 0.6963, 0.8285, 0.9593], ["O", 0.9123, 0.8695, 0.7919], ["O", 0.164, 0.3657, 0.6479], ["O", 0.8469, 0.1461, 0.9605], ["O", 0.1502, 0.6458, 0.7004], ["O", 0.9812, 0.9827, 0.9585], ["O", 0.8651, 0.2068, 0.866], ["O", 0.3535, 0.1277, 0.766], ["La", 0.4653, 0.3217, 0.7989], ["O", 0.7448, 0.6502, 0.8524], ["O", 0.7225, 0.3628, 0.9615], ["O", 0.7747, 0.5576, 0.9102], ["O", 0.4633, 0.7485, 0.7191], ["O", 0.6368, 0.9777, 0.6959], ["O", 0.539, 0.5194, 0.7667], ["O", 0.0204, 0.54, 0.9614], ["O", 0.0618, 0.7152, 0.7819], ["O", 0.3532, 0.8575, 0.9148], ["O", 0.6347, 0.8017, 0.6524], ["O", 0.8314, 0.1516, 0.65], ["O", 0.2303, 0.6184, 0.7581], ["Nb", 0.4147, 0.0748, 0.9338], ["Nb", 0.2087, 0.6993, 0.9359], ["O", 0.5687, 0.0365, 0.8614], ["O", 0.3782, 0.1768, 0.9609], ["O", 0.4805, 0.1184, 0.7042], ["O", 0.175, 0.8358, 0.6526], ["Nb", 0.8434, 0.0099, 0.9367], ["La", 0.846, 0.9602, 0.8618], ["La", 0.0399, 0.8701, 0.9141], ["O", 0.3127, 0.6542, 0.9624], ["O", 0.2831, 0.8766, 0.7357], ["O", 0.6847, 0.424, 0.7289], ["O", 0.9606, 0.182, 0.7754], ["Nb", 0.9523, 0.538, 0.8013], ["O", 0.6045, 0.8099, 0.8625], ["O", 0.2884, 0.3435, 0.9084], ["O", 0.9716, 0.0796, 0.9062], ["Nb", 0.7776, 0.331, 0.7398], ["Nb", 0.7032, 0.1952, 0.8801], ["Nb", 0.6909, 0.1389, 0.6728], ["O", 0.6667, 0.2911, 0.6524], ["O", 0.7173, 0.9792, 0.8168], ["O", 0.1572, 0.3997, 0.7034], ["O", 0.2642, 0.0475, 0.9082]]}, "structure_after_r2scan": {"lattice_angstrom": [[9.567, 5.524, 0.0], [-9.567, 5.524, 0.0], [0.0, 0.0, 45.89]], "sites_fractional": [["Ga", 0.9955, 0.496, 0.6109], ["Ga", 0.1638, 0.8319, 0.613], ["Ga", 0.9949, 0.9926, 0.6131], ["Ga", 0.1627, 0.3316, 0.6088], ["Ga", 0.3301, 0.6655, 0.6121], ["Ga", 0.3321, 0.1713, 0.6146], ["Ga", 0.4993, 0.4984, 0.6045], ["Ga", 0.6607, 0.8297, 0.6125], ["Ga", 0.4978, 0.0011, 0.6094], ["Ga", 0.6686, 0.3265, 0.6126], ["Ga", 0.8227, 0.6547, 0.6136], ["Ga", 0.8324, 0.1621, 0.6093], ["N", 0.1641, 0.6642, 0.5977], ["N", 0.3296, 0.0034, 0.5984], ["N", 0.163, 0.1632, 0.598], ["N", 0.3328, 0.5005, 0.597], ["N", 0.4951, 0.8303, 0.5976], ["N", 0.5027, 0.332, 0.5979], ["N", 0.6645, 0.6665, 0.5969], ["N", 0.8291, 0.9929, 0.5977], ["N", 0.6668, 0.1638, 0.596], ["N", 0.8294, 0.4941, 0.5976], ["N", 0.9928, 0.8245, 0.5987], ["N", 0.9959, 0.3305, 0.5961], ["Ga", 0.1662, 0.6669, 0.5553], ["Ga", 0.332, 0.0005, 0.5556], ["Ga", 0.1661, 0.165, 0.5555], ["Ga", 0.3323, 0.5008, 0.5539], ["Ga", 0.4996, 0.8328, 0.5551], ["Ga", 0.5004, 0.3309, 0.5547], ["Ga", 0.6688, 0.6687, 0.5544], ["Ga", 0.8332, 0.9987, 0.5552], ["Ga", 0.667, 0.1668, 0.5543], ["Ga", 0.8328, 0.4994, 0.5553], ["Ga", 0.999, 0.8319, 0.556], ["Ga", 0.9988, 0.3333, 0.5542], ["N", 0.0, 0.5, 0.5409], ["N", 0.1667, 0.8333, 0.5409], ["N", 0.0, 0.0, 0.5409], ["N", 0.1667, 0.3333, 0.5409], ["N", 0.3333, 0.6667, 0.5409], ["N", 0.3333, 0.1667, 0.5409], ["N", 0.5, 0.5, 0.5409], ["N", 0.6667, 0.8333, 0.5409], ["N", 0.5, 0.0, 0.5409], ["N", 0.6667, 0.3333, 0.5409], ["N", 0.8333, 0.6667, 0.5409], ["N", 0.8333, 0.1667, 0.5409], ["Ga", 0.0, 0.5, 0.4982], ["Ga", 0.1667, 0.8333, 0.4982], ["Ga", 0.0, 0.0, 0.4982], ["Ga", 0.1667, 0.3333, 0.4982], ["Ga", 0.3333, 0.6667, 0.4982], ["Ga", 0.3333, 0.1667, 0.4982], ["Ga", 0.5, 0.5, 0.4982], ["Ga", 0.6667, 0.8333, 0.4982], ["Ga", 0.5, 0.0, 0.4982], ["Ga", 0.6667, 0.3333, 0.4982], ["Ga", 0.8333, 0.6667, 0.4982], ["Ga", 0.8333, 0.1667, 0.4982], ["N", 0.1667, 0.6667, 0.4843], ["N", 0.3333, 1.0, 0.4843], ["N", 0.1667, 0.1667, 0.4843], ["N", 0.3333, 0.5, 0.4843], ["N", 0.5, 0.8333, 0.4843], ["N", 0.5, 0.3333, 0.4843], ["N", 0.6667, 0.6667, 0.4843], ["N", 0.8333, 1.0, 0.4843], ["N", 0.6667, 0.1667, 0.4843], ["N", 0.8333, 0.5, 0.4843], ["N", 0.0, 0.8333, 0.4843], ["N", 1.0, 0.3333, 0.4843], ["Ga", 0.1667, 0.6667, 0.4416], ["Ga", 0.3333, 1.0, 0.4416], ["Ga", 0.1667, 0.1667, 0.4416], ["Ga", 0.3333, 0.5, 0.4416], ["Ga", 0.5, 0.8333, 0.4416], ["Ga", 0.5, 0.3333, 0.4416], ["Ga", 0.6667, 0.6667, 0.4416], ["Ga", 0.8333, 1.0, 0.4416], ["Ga", 0.6667, 0.1667, 0.4416], ["Ga", 0.8333, 0.5, 0.4416], ["Ga", 0.0, 0.8333, 0.4416], ["Ga", 1.0, 0.3333, 0.4416], ["N", 0.0, 0.5, 0.4277], ["N", 0.1667, 0.8333, 0.4277], ["N", 0.0, 0.0, 0.4277], ["N", 0.1667, 0.3333, 0.4277], ["N", 0.3333, 0.6667, 0.4277], ["N", 0.3333, 0.1667, 0.4277], ["N", 0.5, 0.5, 0.4277], ["N", 0.6667, 0.8333, 0.4277], ["N", 0.5, 0.0, 0.4277], ["N", 0.6667, 0.3333, 0.4277], ["N", 0.8333, 0.6667, 0.4277], ["N", 0.8333, 0.1667, 0.4277], ["Ga", 0.0, 0.5, 0.385], ["Ga", 0.1667, 0.8333, 0.385], ["Ga", 0.0, 0.0, 0.385], ["Ga", 0.1667, 0.3333, 0.385], ["Ga", 0.3333, 0.6667, 0.385], ["Ga", 0.3333, 0.1667, 0.385], ["Ga", 0.5, 0.5, 0.385], ["Ga", 0.6667, 0.8333, 0.385], ["Ga", 0.5, 0.0, 0.385], ["Ga", 0.6667, 0.3333, 0.385], ["Ga", 0.8333, 0.6667, 0.385], ["Ga", 0.8333, 0.1667, 0.385], ["N", 0.1667, 0.6667, 0.3711], ["N", 0.3333, 1.0, 0.3711], ["N", 0.1667, 0.1667, 0.3711], ["N", 0.3333, 0.5, 0.3711], ["N", 0.5, 0.8333, 0.3711], ["N", 0.5, 0.3333, 0.3711], ["N", 0.6667, 0.6667, 0.3711], ["N", 0.8333, 1.0, 0.3711], ["N", 0.6667, 0.1667, 0.3711], ["N", 0.8333, 0.5, 0.3711], ["N", 0.0, 0.8333, 0.3711], ["N", 1.0, 0.3333, 0.3711], ["H", 0.3333, 1.0, 0.3489], ["H", 0.1667, 0.1667, 0.3489], ["H", 0.3333, 0.5, 0.3489], ["H", 0.5, 0.8333, 0.3489], ["H", 0.6667, 0.6667, 0.3489], ["H", 0.6667, 0.1667, 0.3489], ["H", 0.8333, 0.5, 0.3489], ["H", 0.0, 0.8333, 0.3489], ["H", 1.0, 0.3333, 0.3489], ["Ga", 0.0048, 0.507, 0.0013], ["Ga", 0.1704, 0.8379, 1.0], ["Ga", 0.9994, 0.0001, 0.9988], ["Ga", 0.1703, 0.3377, 0.0004], ["Ga", 0.3346, 0.6684, 0.0022], ["Ga", 0.3387, 0.1701, 0.0001], ["Ga", 0.5019, 0.5052, 0.9995], ["Ga", 0.6699, 0.8346, 0.9992], ["Ga", 0.5015, 0.0015, 0.0006], ["Ga", 0.6724, 0.3379, 0.0002], ["Ga", 0.8332, 0.6682, 0.9991], ["Ga", 0.8349, 0.1686, 0.0007], ["N", 0.1701, 0.6727, 0.0151], ["N", 0.3349, 0.0026, 0.0146], ["N", 0.1685, 0.1678, 0.0127], ["N", 0.3369, 0.5025, 0.015], ["N", 0.5041, 0.8352, 0.0138], ["N", 0.5051, 0.3396, 0.0132], ["N", 0.6685, 0.6686, 0.0139], ["N", 0.835, 0.0014, 0.0143], ["N", 0.669, 0.1698, 0.014], ["N", 0.8373, 0.5054, 0.0146], ["N", 0.0012, 0.8344, 0.0129], ["N", 0.0026, 0.3374, 0.0135], ["Ga", 0.167, 0.6679, 0.0571], ["Ga", 0.3333, 0.0001, 0.0567], ["Ga", 0.1666, 0.1663, 0.0559], ["Ga", 0.3342, 0.5002, 0.0569], ["Ga", 0.5013, 0.8339, 0.0564], ["Ga", 0.5009, 0.3346, 0.0561], ["Ga", 0.6669, 0.6669, 0.0563], ["Ga", 0.8335, 0.9997, 0.0564], ["Ga", 0.667, 0.1672, 0.0565], ["Ga", 0.8338, 0.5012, 0.0566], ["Ga", 0.9999, 0.8332, 0.0559], ["Ga", 0.0004, 0.3339, 0.0564], ["N", 0.0, 0.5, 0.0705], ["N", 0.1667, 0.8333, 0.0705], ["N", 0.0, 0.0, 0.0705], ["N", 0.1667, 0.3333, 0.0705], ["N", 0.3333, 0.6667, 0.0705], ["N", 0.3333, 0.1667, 0.0705], ["N", 0.5, 0.5, 0.0705], ["N", 0.6667, 0.8333, 0.0705], ["N", 0.5, 0.0, 0.0705], ["N", 0.6667, 0.3333, 0.0705], ["N", 0.8333, 0.6667, 0.0705], ["N", 0.8333, 0.1667, 0.0705], ["Ga", 0.0, 0.5, 0.1132], ["Ga", 0.1667, 0.8333, 0.1132], ["Ga", 0.0, 0.0, 0.1132], ["Ga", 0.1667, 0.3333, 0.1132], ["Ga", 0.3333, 0.6667, 0.1132], ["Ga", 0.3333, 0.1667, 0.1132], ["Ga", 0.5, 0.5, 0.1132], ["Ga", 0.6667, 0.8333, 0.1132], ["Ga", 0.5, 0.0, 0.1132], ["Ga", 0.6667, 0.3333, 0.1132], ["Ga", 0.8333, 0.6667, 0.1132], ["Ga", 0.8333, 0.1667, 0.1132], ["N", 0.1667, 0.6667, 0.1271], ["N", 0.3333, 1.0, 0.1271], ["N", 0.1667, 0.1667, 0.1271], ["N", 0.3333, 0.5, 0.1271], ["N", 0.5, 0.8333, 0.1271], ["N", 0.5, 0.3333, 0.1271], ["N", 0.6667, 0.6667, 0.1271], ["N", 0.8333, 1.0, 0.1271], ["N", 0.6667, 0.1667, 0.1271], ["N", 0.8333, 0.5, 0.1271], ["N", 0.0, 0.8333, 0.1271], ["N", 1.0, 0.3333, 0.1271], ["Ga", 0.1667, 0.6667, 0.1698], ["Ga", 0.3333, 1.0, 0.1698], ["Ga", 0.1667, 0.1667, 0.1698], ["Ga", 0.3333, 0.5, 0.1698], ["Ga", 0.5, 0.8333, 0.1698], ["Ga", 0.5, 0.3333, 0.1698], ["Ga", 0.6667, 0.6667, 0.1698], ["Ga", 0.8333, 1.0, 0.1698], ["Ga", 0.6667, 0.1667, 0.1698], ["Ga", 0.8333, 0.5, 0.1698], ["Ga", 0.0, 0.8333, 0.1698], ["Ga", 1.0, 0.3333, 0.1698], ["N", 0.0, 0.5, 0.1837], ["N", 0.1667, 0.8333, 0.1837], ["N", 0.0, 0.0, 0.1837], ["N", 0.1667, 0.3333, 0.1837], ["N", 0.3333, 0.6667, 0.1837], ["N", 0.3333, 0.1667, 0.1837], ["N", 0.5, 0.5, 0.1837], ["N", 0.6667, 0.8333, 0.1837], ["N", 0.5, 0.0, 0.1837], ["N", 0.6667, 0.3333, 0.1837], ["N", 0.8333, 0.6667, 0.1837], ["N", 0.8333, 0.1667, 0.1837], ["Ga", 0.0, 0.5, 0.2264], ["Ga", 0.1667, 0.8333, 0.2264], ["Ga", 0.0, 0.0, 0.2264], ["Ga", 0.1667, 0.3333, 0.2264], ["Ga", 0.3333, 0.6667, 0.2264], ["Ga", 0.3333, 0.1667, 0.2264], ["Ga", 0.5, 0.5, 0.2264], ["Ga", 0.6667, 0.8333, 0.2264], ["Ga", 0.5, 0.0, 0.2264], ["Ga", 0.6667, 0.3333, 0.2264], ["Ga", 0.8333, 0.6667, 0.2264], ["Ga", 0.8333, 0.1667, 0.2264], ["N", 0.1667, 0.6667, 0.2403], ["N", 0.3333, 1.0, 0.2403], ["N", 0.1667, 0.1667, 0.2403], ["N", 0.3333, 0.5, 0.2403], ["N", 0.5, 0.8333, 0.2403], ["N", 0.5, 0.3333, 0.2403], ["N", 0.6667, 0.6667, 0.2403], ["N", 0.8333, 1.0, 0.2403], ["N", 0.6667, 0.1667, 0.2403], ["N", 0.8333, 0.5, 0.2403], ["N", 0.0, 0.8333, 0.2403], ["N", 1.0, 0.3333, 0.2403], ["H", 0.3333, 1.0, 0.2626], ["H", 0.1667, 0.1667, 0.2626], ["H", 0.3333, 0.5, 0.2626], ["H", 0.5, 0.8333, 0.2626], ["H", 0.6667, 0.6667, 0.2626], ["H", 0.6667, 0.1667, 0.2626], ["H", 0.8333, 0.5, 0.2626], ["H", 0.0, 0.8333, 0.2626], ["H", 1.0, 0.3333, 0.2626], ["O", 0.4999, 0.5578, 0.6917], ["O", 0.6816, 0.0014, 0.9086], ["La", 0.3431, 0.499, 0.7412], ["Nb", 0.4951, 0.8555, 0.8284], ["O", 0.7908, 0.2621, 0.7041], ["La", 0.0496, 0.4572, 0.8688], ["O", 0.248, 0.3443, 0.7862], ["O", 0.9491, 0.4651, 0.7562], ["O", 0.3413, 0.2746, 0.7161], ["O", 0.2069, 0.5508, 0.9122], ["O", 0.4319, 0.9531, 0.8068], ["Nb", 0.6002, 0.7552, 0.6916], ["O", 0.8664, 0.3608, 0.9099], ["O", 0.6573, 0.1747, 0.762], ["O", 0.4905, 0.7021, 0.919], ["O", 0.8117, 0.652, 0.9584], ["O", 0.3092, 0.651, 0.6532], ["O", 0.9547, 0.6914, 0.7277], ["O", 0.4931, 0.002, 0.9614], ["Nb", 0.6546, 0.5027, 0.8686], ["O", 0.004, 0.3968, 0.8122], ["O", 0.7913, 0.8201, 0.9106], ["O", 0.1839, 0.8436, 0.9589], ["O", 0.49, 0.3894, 0.8477], ["O", 0.1424, 0.0012, 0.7082], ["La", 0.5547, 0.3806, 0.6831], ["O", 0.7036, 0.8978, 0.7577], ["La", 0.2593, 0.2011, 0.8702], ["Nb", 0.5071, 0.8382, 0.8932], ["Nb", 0.6691, 0.6563, 0.9312], ["O", 0.1561, 0.3352, 0.847], ["O", 0.5654, 0.1916, 0.912], ["O", 0.2826, 0.1353, 0.8248], ["La", 0.1113, 0.9191, 0.8173], ["O", 0.9912, 0.4793, 0.6513], ["O", 0.0521, 0.9479, 0.865], ["O", 0.716, 0.3587, 0.863], ["Nb", 0.3226, 0.4884, 0.9338], ["Nb", 0.1187, 0.6838, 0.7415], ["O", 0.9998, 0.0866, 0.8202], ["O", 0.469, 0.7385, 0.7988], ["O", 0.5577, 0.5442, 0.8994], ["Nb", 0.8341, 0.9936, 0.786], ["O", 0.0021, 0.6083, 0.8383], ["La", 0.1433, 0.1871, 0.6799], ["La", 0.9615, 0.7821, 0.6804], ["O", 0.5132, 0.0098, 0.6489], ["O", 0.7641, 0.4786, 0.7947], ["Nb", 0.8555, 0.4832, 0.9352], ["O", 0.3649, 0.7674, 0.8609], ["La", 0.4908, 0.9072, 0.7598], ["O", 0.2009, 0.3672, 0.9612], ["O", 0.3471, 0.233, 0.6524], ["O", 0.998, 0.9876, 0.6527], ["Nb", 0.089, 0.2795, 0.808], ["Nb", 0.1447, 0.5013, 0.6722], ["La", 0.3498, 0.8596, 0.6832], ["O", 0.7799, 0.6146, 0.652], ["Nb", 0.3174, 0.0974, 0.7266], ["O", 0.7607, 0.7775, 0.7085], ["La", 0.7597, 0.6636, 0.7568], ["O", 0.502, 0.5328, 0.9585], ["O", 0.0413, 0.6584, 0.9127], ["O", 0.6923, 0.8308, 0.9591], ["O", 0.9018, 0.8655, 0.7875], ["O", 0.1601, 0.3624, 0.6477], ["O", 0.8432, 0.1505, 0.9609], ["O", 0.1426, 0.6373, 0.7007], ["O", 0.9772, 0.9838, 0.9588], ["O", 0.8613, 0.2094, 0.8655], ["O", 0.3377, 0.1128, 0.766], ["La", 0.4641, 0.3155, 0.797], ["O", 0.7565, 0.6576, 0.8493], ["O", 0.7204, 0.3653, 0.9612], ["O", 0.7687, 0.5556, 0.9094], ["O", 0.4527, 0.739, 0.7178], ["O", 0.6268, 0.9683, 0.6943], ["O", 0.5291, 0.5106, 0.7654], ["O", 0.0185, 0.5454, 0.9614], ["O", 0.0562, 0.7118, 0.7826], ["O", 0.3515, 0.8584, 0.9153], ["O", 0.6286, 0.7943, 0.6516], ["O", 0.8237, 0.1472, 0.6498], ["O", 0.2322, 0.6248, 0.7584], ["Nb", 0.4133, 0.0719, 0.9345], ["Nb", 0.2029, 0.7022, 0.9359], ["O", 0.5657, 0.0371, 0.8627], ["O", 0.3755, 0.1752, 0.961], ["O", 0.4678, 0.1118, 0.7038], ["O", 0.1692, 0.8314, 0.6525], ["Nb", 0.8364, 0.0125, 0.9374], ["La", 0.8479, 0.9766, 0.8627], ["La", 0.0374, 0.8792, 0.9151], ["O", 0.3072, 0.6539, 0.9625], ["O", 0.2701, 0.8719, 0.7344], ["O", 0.6792, 0.4195, 0.7295], ["O", 0.9503, 0.1796, 0.7741], ["Nb", 0.9488, 0.5336, 0.8015], ["O", 0.6069, 0.8128, 0.8631], ["O", 0.2929, 0.3605, 0.9074], ["O", 0.9677, 0.0845, 0.9078], ["Nb", 0.7724, 0.3279, 0.7408], ["Nb", 0.6989, 0.1969, 0.8808], ["Nb", 0.6827, 0.1326, 0.673], ["O", 0.6596, 0.287, 0.6521], ["O", 0.7101, 0.9744, 0.8165], ["O", 0.148, 0.3919, 0.703], ["O", 0.266, 0.0492, 0.9085]]}, "definitions": "The barrier for holes is the channel's valence edge less the insulator's, and that for electrons is the insulator's conduction edge less the channel's. By our own rule, the glass's valence edge passes over one filled level for every 20 anions, which in oxides usually puts it 0.2 to 0.7 eV under the highest, and with nitrogen can put it further. Its conduction edge passes over up to as many empty levels that are spread over fewer than ten atoms.", "run_times": ["r²SCAN and HSE06 on the channel's crystal (4 atoms): 11 s on 16 vCPUs (Intel Xeon).", "melt, quench and vibrations of the glass with PET-MAD, 6 runs (93 atoms): 1,845 to 2,363 s each on 4 vCPUs (AMD EPYC).", "r²SCAN relaxation of the glass in the DFT code, 6 runs (93 atoms): 279 to 1,120 s each on 16 vCPUs (Intel Xeon).", "levels of the glass in the DFT code, once with HSE06 and twice with dielectric-dependent PBE0, 6 runs (93 atoms): 301 to 709 s each on 16 vCPUs (Intel Xeon).", "melt and quench of the insulator on the channel with PET-MAD, 10 runs (276 atoms): 836 to 1,440 s each on 16 vCPUs (AMD EPYC, Intel Xeon).", "r²SCAN relaxation of the stack in the DFT code, 10 runs (366 atoms): 447 to 1,563 s each on 16 vCPUs (AMD EPYC, Intel Xeon)."]}